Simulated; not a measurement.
{"formula": "RhPt2Ag", "space_group": "R-3m", "property": "electric field gradients and quadrupole couplings", "method": {"name": "r²SCAN", "program": "dft", "known_error": "In our tests on 74 crystals, none a known magnet or with a U, 83 quadrupole couplings lay typically 10% from the measured ones, but small ones can be far off, and in four salts with nearly degenerate d orbitals Fe's Mössbauer splittings were mostly 1.6 to 3 times too large."}, "notes": ["Spin–orbit coupling is left out, which can move the gradients at and beside Pt. In our tests it moved some heavy elements' by next to nothing, and Bi's in Bi₂Se₃ by over half.", "The gradients are those of the magnetic state, whose order, uneven filling of the orbitals or slight distortion can give a site a gradient or an asymmetry that the structure's symmetry forbids.", "The remaining notes are on the crystal's structure and ground state.", "The magnetic orders were compared without spin–orbit coupling, which is strong on Rh, and can change which is lowest.", "r²SCAN can give a metal moments that are too large, or that the real one lacks, and can choose the wrong order."], "caution": "Some of these results are doubtful; see the notes after them.", "structure": {"cell": {"a": 2.76, "c": 27.851}, "sites": [["Rh", "3a", 0, 0, 0], ["Pt", "6c", 0, 0, 0.2531], ["Ag", "3b", 0, 0, 0.5]], "relaxed_in": "r²SCAN", "starting_structure": "a calculated one from the Alexandria database"}, "values": {"sites": null}, "ground_state": {"method": "r²SCAN", "program": "dft", "energy_above_hull_meV_per_atom": 50, "magnetic_order": "ferromagnetic"}, "notes_on_the_results": {"notes": ["The gradients are for atoms at rest. Vzz is the tensor's principal value of largest size, in 10²¹ V/m², and η its asymmetry. None is given as a value, since a gradient at Pt didn't settle.", "The gradient at Pt didn't settle, since its Vzz of about +0.28 changes by 0.09 on a coarser mesh of k-points.", "Vzz at other sites: Rh −0.82, Ag −3.56.", "At another element's site that isn't called unsure, a coarser mesh of k-points may change the gradient by up to a quarter, or by 0.04 × 10²¹ V/m² where it is small.", "The remaining notes are on the crystal's structure and ground state.", "Spin–orbit coupling takes the ground state's largest spin moment from 0.72 to 0.43 μB."]}, "run_times": {"this_property": ["r²SCAN single point with electric field gradients, 2 runs (4 atoms, spin-polarised, 800 eV cutoff): 1.8 min (6,912 k-points) and 3.5 min (16,000 k-points) on 16 vCPUs (AMD EPYC)."]}}